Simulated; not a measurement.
{"formula": "C15H12BrFN2O4", "space_group": "P1", "property": "Bader charges", "method": {"name": "r²SCAN+rVV10, with Bader's analysis of the density", "program": "our DFT code", "known_error": "In our tests on over 100 crystals, our DFT code's and VASP's mean charges of an element differed by 0.01 e in the median, and by about 0.3 e at most, in perchlorates, where our DFT code's match a calculation with all the electrons."}, "notes": ["Sites are numbered by element in the order of the structure's list, and are given only where an element's atoms differ by 0.05 e or more.", "A Bader charge is not an oxidation state: in a salt it's usually smaller, and in an alloy it also counts how the atoms share the space.", "Our own script averages the atoms' charges, and gives any maximum of the density on a bond between two like atoms of a non-metal or metalloid to those atoms.", "The remaining notes are on the crystal's structure and ground state.", "In a crystal of molecules, the gap in r²SCAN+rVV10 was typically 35 to 45% narrower than by G₀W₀ in our tests."], "values": {"mean_charges_e": {"C": 0.04, "H": 0.09, "O": -0.47, "N": 0.47, "Br": -0.07, "F": -0.68}, "charges_of_unlike_sites_e": {"C1": 0.05, "C2": 0.01, "C3": -0.04, "C4": -0.13, "C5": -0.02, "C6": 0.02, "C7": -0.03, "C8": -0.04, "C9": -0.04, "C10": -0.03, "C11": 0.77, "C12": -0.03, "C13": -0.04, "C14": -0.04, "C15": 0.23, "H1": 0.06, "H2": 0.09, "H3": 0.07, "H4": 0.1, "H5": 0.07, "H6": 0.09, "H7": 0.09, "H8": 0.07, "H9": 0.12, "H10": 0.11, "H11": 0.08, "H12": 0.08, "O1": -0.48, "O2": -0.47, "O3": -0.5, "O4": -0.44, "N1": 0.45, "N2": 0.5}, "mean_basin_volumes_Å3": {"C": 10.1, "H": 6.0, "O": 16.3, "N": 6.4, "Br": 35.9, "F": 13.5}}, "structure": {"cell": {"a": 5.571, "b": 7.344, "c": 9.291, "alpha": 108.16, "beta": 100.87, "gamma": 90.57}, "sites": [["C", "1a", 0, 0, 0], ["C", "1a", 0.0042, 0.2395, 0.4304], ["C", "1a", 0.0664, 0.1309, 0.1663], ["C", "1a", 0.2253, 0.3504, 0.4742], ["C", "1a", 0.2837, 0.2485, 0.2135], ["C", "1a", 0.3647, 0.3581, 0.3673], ["C", "1a", 0.4915, 0.9112, 0.476], ["C", "1a", 0.5326, 0.9943, 0.6355], ["C", "1a", 0.6659, 0.8009, 0.407], ["C", "1a", 0.7508, 0.9686, 0.7268], ["C", "1a", 0.7871, 0.0609, 0.8989], ["C", "1a", 0.8848, 0.7783, 0.4978], ["C", "1a", 0.9285, 0.8635, 0.6574], ["C", "1a", 0.9259, 0.13, 0.2757], ["C", "1a", 0.9381, 0.7918, 0.9892], ["H", "1a", 0.101, 0.8447, 0.7254], ["H", "1a", 0.1596, 0.0038, 0.9487], ["H", "1a", 0.3215, 0.9312, 0.4059], ["H", "1a", 0.3925, 0.2547, 0.1297], ["H", "1a", 0.3955, 0.0787, 0.6891], ["H", "1a", 0.5346, 0.4475, 0.403], ["H", "1a", 0.6303, 0.7321, 0.2828], ["H", "1a", 0.755, 0.0415, 0.2424], ["H", "1a", 0.7813, 0.7741, 0.0387], ["H", "1a", 0.9123, 0.6941, 0.8709], ["H", "1a", 0.8965, 0.2351, 0.5152], ["H", "1a", 1.0222, 0.6943, 0.4446], ["O", "1a", 0.0121, 0.3312, 0.8952], ["O", "1a", 0.119, 0.6638, 0.1807], ["O", "1a", 0.3511, 0.7386, 0.0421], ["O", "1a", 0.6821, 0.3856, 0.9898], ["N", "1a", 0.1528, 0.7252, 0.0781], ["N", "1a", 0.8298, 0.2817, 0.9325], ["Br", "1a", 0.3452, 0.4917, 0.6861], ["F", "1a", 0.5743, 0.0393, 0.9471]], "relaxed_in": "r²SCAN+rVV10", "starting_structure": "a measured one from the Crystallography Open Database"}, "ground_state": {"method": "r²SCAN+rVV10", "program": "our DFT code", "energy_above_hull_meV_per_atom": 450, "magnetic_order": "none"}, "run_times": {"this_property": ["Our DFT code, r²SCAN+rVV10 single point with Bader charges (35 atoms, 120 k-points): 26 s on 16 vCPUs (AMD EPYC)."]}}